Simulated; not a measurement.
{"material": "amorphous SiO₂/largely crystalline HfO₂ with an oxide layer of 50% Ba and 50% Ga", "family": "dipole layers between amorphous silica and largely crystalline hafnia", "design": {"dopant": "Ga", "codopant": "Ba", "share": 50}, "added_cations_1e14_per_cm2": {"Ba": 3.63, "Ga": 3.63}, "method": "Learned potentials made this structure. NEP89 quenched the two films, and PET-MAD relaxed them, and then, with every mass set to 25 u, melted the middle of the stack at 5000 K, held it at 3200 K for 4.5 ps, cooled it to 1400 K in 9 ps and then to 100 K, and relaxed it. r²SCAN at 500 eV (PAW, Γ point, dipole correction) then relaxed it for up to 12 steps, towards 0.12 eV/Å. Atoms tagged 0 stayed where the potentials put them, and those tagged 2 moved as one body. The undoped stacks' and crystalline oxides' values were calculated beforehand in the DFT code, with the same PAW files. A threshold shift is the vacuum step of a blank, which is the same stack with a layer of HfO₂, less this stack's.", "check_against_measurements": "This method missed its check: for six elements, differences between mean shifts were 0.32 V off, where 0.25 was allowed and predicting no change gives 0.44. That supports a large change's direction, and not its size. The other quantities are unchecked. No measured shift was compared for Ba. No measured shift was compared for Ga.", "limits": "There is no silicon channel, gate metal or fixed charge, and the layer was put at the interface by hand. The potentials have no explicit long-range electrostatics. PET-MAD's energies favour large dipoles more than r²SCAN's do, so it probably exaggerates differences between layers. The slab's free faces can set its gap. The melt's height is fixed by an assumed volume for each oxide, which the added thickness mostly repeats.", "note": "This is one small glass. Its step scatters from glass to glass by 0.6 to 1.2 V, depending on the layer, so only the mean of many is a prediction. A state's shares are as the DFT code divides it among the atoms, and another division would give other shares.", "zero_of_the_shifts": "The blank only adds HfO₂ to HfO₂, which should shift nothing, yet its vacuum step lies 0.26 ± 0.05 V from that of the stack with no layer, for an unknown cause. So the zero of these shifts is unsure by about that much, and those from the blank were mostly more negative than the measured ones.", "threshold_shift_of_all_cells_V": {"mean": -0.695, "standard_error": 0.082, "cells": 128, "mean_from_the_stack_with_no_layer": -0.43}, "r2SCAN": {"vacuum_step_hafnia_less_silica_eV": 0.066, "slab_gap_eV": 3.177, "highest_filled_state_shares": {"O": 0.94, "Si": 0.0, "Hf": 0.05, "Ba": 0.01, "Ga": 0.0}, "lowest_empty_state_shares": {"O": 0.59, "Si": 0.1, "Hf": 0.13, "Ba": 0.04, "Ga": 0.14}, "threshold_shift_V": -1.121, "largest_force_left_eV_per_angstrom": 0.156, "dopants": {"Ba": {"effective_coordination_number": 4.74, "oxygen_bond_angstrom": 2.649, "share_of_its_oxygens_on_Si": 0.16, "share_of_its_oxygens_on_Hf": 0.89}, "Ga": {"effective_coordination_number": 4.04, "oxygen_bond_angstrom": 1.876, "share_of_its_oxygens_on_Si": 0.38, "share_of_its_oxygens_on_Hf": 0.69}}, "Si_O_Si_bridges": 44, "oxygens_on_one_Si": 8, "O_O_bonds": 0}, "structure_from_the_learned_potentials": {"cell_angstrom": [10.5, 10.5, 29.0], "elements": "O Si O O O Si Si Si Si O O Si O O Si O O Si O O O Si O O O O O Si Si Si O O O O O Si O Si O Si O O O Si Si O O O Si Si O O Si O Si O O O O O O Si O O Si O O O O O O Si Hf O O Hf O Hf O Hf O O Hf O Hf O O O O O Hf Hf Hf O O Hf O O O Hf O Hf O Hf O O O O Hf Hf Hf Hf O Hf O O O Hf O O O O O Hf O Hf O O O O Hf O O O O Hf O O O O O Hf O O Ba O Ga Ba Ga O O O O O O Ga Ba O Ba O O Ga", "tags": "000101101000011110101101111000110100010111000001100111101000011001010111222211211122221111112221221122221111221112222112212122111112211121222211111111111111111111", "positions_angstrom": [[9.705, 2.914, 5.184], [5.353, 4.503, 6.595], [2.316, 9.972, 5.708], [5.639, 4.017, 10.599], [0.91, 6.389, 7.524], [9.472, 6.836, 11.737], [5.063, 0.168, 11.759], [0.956, 6.766, 5.925], [1.884, 7.387, 11.558], [6.154, 0.969, 7.79], [7.594, 1.298, 5.622], [10.492, 2.656, 8.334], [0.578, 3.699, 7.239], [7.77, 8.875, 9.902], [4.539, 2.772, 10.666], [1.695, 7.34, 9.926], [2.214, 10.302, 10.107], [9.18, 1.547, 5.96], [5.217, 10.252, 10.155], [6.654, 5.392, 6.215], [0.91, 0.996, 12.095], [2.033, 10.342, 11.72], [1.204, 1.643, 8.712], [1.53, 8.884, 12.182], [9.86, 0.309, 13.997], [5.229, 1.811, 11.784], [9.171, 8.426, 11.979], [7.882, 5.614, 7.221], [3.874, 9.891, 6.245], [2.011, 6.292, 8.71], [8.747, 5.714, 12.659], [6.478, 6.373, 9.907], [5.508, 2.968, 6.078], [1.018, 4.121, 11.993], [10.183, 0.298, 5.611], [0.75, 9.684, 6.174], [4.953, 0.424, 5.542], [7.785, 7.304, 9.468], [9.308, 1.839, 7.559], [1.518, 3.794, 10.496], [10.153, 10.063, 9.935], [2.967, 3.104, 11.065], [0.666, 5.363, 5.102], [6.073, 1.426, 6.224], [3.725, 6.947, 6.407], [9.153, 5.271, 6.376], [5.13, 4.514, 8.216], [2.123, 4.847, 9.424], [9.828, 1.17, 12.633], [10.303, 4.247, 5.917], [4.221, 5.457, 5.95], [0.035, 3.386, 9.811], [0.968, 0.063, 9.122], [0.524, 6.638, 12.123], [6.262, 4.834, 9.328], [3.804, 10.355, 7.809], [8.674, 0.461, 11.687], [2.442, 7.147, 5.471], [4.506, 8.368, 6.17], [0.769, 9.697, 7.807], [0.193, 8.203, 5.708], [8.914, 9.593, 10.853], [7.517, 0.565, 15.146], [7.91, 7.113, 7.871], [4.909, 0.551, 8.759], [3.206, 6.78, 12.125], [7.689, 4.542, 8.442], [4.385, 2.014, 9.257], [3.37, 6.848, 8.004], [3.515, 0.051, 12.308], [9.08, 6.613, 10.175], [9.138, 0.711, 15.431], [0.831, 6.557, 23.46], [0.822, 2.555, 21.891], [0.83, 5.08, 22.076], [4.329, 1.303, 23.472], [8.192, 1.038, 18.095], [2.594, 10.383, 18.606], [2.58, 5.407, 23.892], [0.737, 2.286, 19.801], [3.978, 9.037, 18.162], [0.922, 1.116, 17.983], [6.078, 3.966, 22.366], [6.08, 0.155, 23.898], [0.827, 1.3, 23.471], [7.826, 10.334, 22.077], [5.999, 1.359, 19.636], [2.422, 3.739, 20.181], [2.618, 8.975, 20.28], [3.864, 1.358, 17.919], [6.178, 5.102, 18.857], [4.317, 2.433, 19.639], [7.829, 6.556, 23.462], [4.325, 7.804, 21.884], [0.829, 10.335, 22.07], [9.387, 4.906, 18.111], [2.577, 2.597, 23.846], [7.824, 2.557, 21.886], [9.711, 0.994, 20.05], [9.569, 10.12, 18.402], [6.081, 7.846, 23.839], [7.828, 1.305, 23.47], [4.33, 10.331, 22.083], [2.579, 3.965, 22.37], [9.626, 3.618, 20.048], [9.674, 2.184, 15.879], [6.122, 3.714, 20.304], [2.164, 2.46, 15.269], [6.078, 9.218, 22.367], [9.578, 9.221, 22.356], [7.094, 7.142, 16.242], [2.164, 3.73, 13.761], [9.583, 8.672, 20.142], [4.329, 6.551, 23.467], [2.572, 7.849, 23.837], [9.571, 2.601, 23.848], [7.824, 7.806, 21.877], [0.993, 7.739, 19.768], [0.438, 6.006, 18.941], [9.58, 5.412, 23.89], [4.328, 5.08, 22.076], [8.958, 6.144, 16.63], [9.579, 7.852, 23.827], [4.455, 7.803, 19.69], [4.325, 2.553, 21.887], [2.577, 9.217, 22.362], [0.638, 4.789, 14.442], [6.236, 5.544, 15.618], [5.87, 6.405, 20.339], [6.06, 9.038, 20.217], [7.59, 7.758, 19.745], [9.58, 0.157, 23.888], [6.079, 5.405, 23.89], [0.952, 9.032, 18.263], [3.896, 4.423, 14.0], [7.822, 2.24, 19.659], [2.574, 0.155, 23.891], [2.843, 6.564, 19.334], [7.828, 5.084, 22.074], [0.831, 7.806, 21.873], [6.076, 2.598, 23.841], [9.577, 3.968, 22.371], [6.023, 7.095, 18.055], [5.78, 8.567, 15.448], [5.403, 6.378, 13.148], [8.079, 8.05, 14.58], [0.877, 2.354, 16.551], [10.442, 7.768, 15.034], [2.095, 4.967, 18.873], [7.631, 3.724, 18.128], [2.558, 1.207, 20.115], [4.442, 4.116, 18.309], [9.761, 10.041, 16.356], [8.203, 5.923, 19.311], [8.106, 8.707, 18.026], [6.904, 9.475, 14.306], [6.013, 10.336, 17.458], [0.872, 3.741, 17.877], [5.154, 3.256, 15.864], [6.053, 9.808, 12.676], [9.375, 2.679, 12.873], [9.929, 4.38, 13.097]]}, "structure_after_r2SCAN": {"cell_angstrom": [10.5, 10.5, 29.0], "elements": "O Si O O O Si Si Si Si O O Si O O Si O O Si O O O Si O O O O O Si Si Si O O O O O Si O Si O Si O O O Si Si O O O Si Si O O Si O Si O O O O O O Si O O Si O O O O O O Si Hf O O Hf O Hf O Hf O O Hf O Hf O O O O O Hf Hf Hf O O Hf O O O Hf O Hf O Hf O O O O Hf Hf Hf Hf O Hf O O O Hf O O O O O Hf O Hf O O O O Hf O O O O Hf O O O O O Hf O O Ba O Ga Ba Ga O O O O O O Ga Ba O Ba O O Ga", "tags": "000101101000011110101101111000110100010111000001100111101000011001010111222211211122221111112221221122221111221112222112212122111112211121222211111111111111111111", "positions_angstrom": [[9.705, 2.914, 5.184], [5.353, 4.503, 6.595], [2.316, 9.972, 5.708], [5.63, 4.003, 10.587], [0.91, 6.389, 7.524], [9.368, 6.917, 11.771], [5.006, 0.15, 11.738], [0.956, 6.766, 5.925], [1.801, 7.376, 11.567], [6.154, 0.969, 7.79], [7.594, 1.298, 5.622], [10.492, 2.656, 8.334], [0.578, 3.699, 7.239], [7.718, 8.916, 9.84], [4.525, 2.767, 10.655], [1.661, 7.321, 9.927], [2.194, 10.31, 10.113], [9.18, 1.547, 5.96], [5.171, 10.232, 10.139], [6.654, 5.392, 6.215], [0.833, 0.987, 12.087], [1.978, 10.355, 11.723], [1.204, 1.643, 8.712], [1.517, 8.885, 12.17], [9.603, 0.364, 13.897], [5.215, 1.788, 11.758], [9.056, 8.509, 11.974], [7.882, 5.614, 7.221], [3.874, 9.891, 6.245], [2.011, 6.292, 8.71], [8.645, 5.764, 12.652], [6.442, 6.386, 9.87], [5.508, 2.968, 6.078], [0.995, 4.184, 11.964], [10.183, 0.298, 5.611], [0.75, 9.684, 6.174], [4.953, 0.424, 5.542], [7.745, 7.332, 9.459], [9.308, 1.839, 7.559], [1.514, 3.817, 10.49], [10.138, 10.031, 9.916], [2.952, 3.104, 11.049], [0.666, 5.363, 5.102], [6.073, 1.426, 6.224], [3.725, 6.947, 6.407], [9.153, 5.271, 6.376], [5.13, 4.514, 8.216], [2.134, 4.841, 9.399], [9.727, 1.229, 12.552], [10.303, 4.247, 5.917], [4.221, 5.457, 5.95], [0.032, 3.398, 9.797], [0.954, 0.06, 9.126], [0.416, 6.695, 12.134], [6.258, 4.835, 9.332], [3.804, 10.355, 7.809], [8.604, 0.568, 11.527], [2.442, 7.147, 5.471], [4.506, 8.368, 6.17], [0.769, 9.697, 7.807], [0.193, 8.203, 5.708], [8.847, 9.642, 10.804], [7.191, 0.508, 14.997], [7.91, 7.113, 7.871], [4.909, 0.551, 8.759], [3.095, 6.704, 12.135], [7.689, 4.542, 8.442], [4.376, 2.012, 9.244], [3.37, 6.848, 8.004], [3.46, 0.095, 12.312], [9.027, 6.67, 10.199], [8.799, 0.711, 15.297], [0.351, 6.527, 23.25], [0.343, 2.525, 21.682], [0.351, 5.05, 21.866], [3.849, 1.273, 23.262], [7.673, 0.894, 17.948], [2.122, 10.337, 18.426], [2.101, 5.376, 23.682], [0.299, 2.267, 19.625], [3.456, 8.982, 17.918], [0.449, 1.023, 17.827], [5.599, 3.936, 22.156], [5.601, 0.125, 23.688], [0.348, 1.27, 23.262], [7.347, 10.304, 21.868], [5.504, 1.302, 19.45], [1.96, 3.704, 20.025], [2.137, 8.935, 20.066], [3.411, 1.321, 17.735], [5.703, 5.115, 18.5], [3.841, 2.404, 19.476], [7.35, 6.526, 23.252], [3.846, 7.774, 21.674], [0.349, 10.305, 21.86], [9.003, 4.766, 17.946], [2.098, 2.567, 23.636], [7.344, 2.526, 21.676], [9.261, 0.977, 19.858], [9.143, 10.088, 18.262], [5.602, 7.816, 23.63], [7.349, 1.275, 23.26], [3.85, 10.301, 21.873], [2.099, 3.935, 22.16], [9.163, 3.604, 19.846], [9.277, 2.192, 15.778], [5.621, 3.702, 20.018], [1.796, 2.315, 15.118], [5.599, 9.188, 22.158], [9.098, 9.191, 22.146], [6.953, 7.136, 16.343], [2.032, 3.702, 13.768], [9.113, 8.635, 19.927], [3.85, 6.521, 23.257], [2.093, 7.819, 23.627], [9.092, 2.571, 23.638], [7.345, 7.776, 21.667], [0.544, 7.634, 19.559], [0.049, 5.901, 18.717], [9.1, 5.381, 23.68], [3.849, 5.05, 21.867], [8.743, 5.997, 16.405], [9.1, 7.822, 23.617], [4.0, 7.775, 19.483], [3.846, 2.522, 21.677], [2.098, 9.187, 22.152], [0.559, 4.832, 14.428], [5.929, 5.388, 16.305], [5.421, 6.353, 20.097], [5.604, 9.032, 20.014], [7.095, 7.7, 19.585], [9.101, 0.127, 23.678], [5.6, 5.375, 23.68], [0.5, 8.91, 18.033], [3.778, 4.324, 14.126], [7.317, 2.186, 19.476], [2.095, 0.124, 23.681], [2.401, 6.539, 19.113], [7.349, 5.054, 21.865], [0.352, 7.776, 21.663], [5.596, 2.567, 23.631], [9.098, 3.938, 22.161], [5.544, 7.276, 17.962], [5.564, 8.338, 15.268], [5.142, 6.387, 13.398], [7.924, 7.933, 14.601], [0.511, 2.279, 16.405], [10.328, 7.702, 15.288], [1.878, 4.86, 18.599], [7.2, 3.593, 17.943], [2.099, 1.17, 19.934], [3.788, 4.159, 18.146], [9.389, 10.034, 16.219], [7.695, 5.922, 18.89], [7.728, 8.555, 17.76], [6.762, 9.33, 14.248], [5.527, 10.192, 17.321], [0.525, 3.639, 17.719], [5.039, 3.022, 15.888], [5.967, 9.731, 12.612], [9.35, 2.76, 12.765], [9.87, 4.463, 13.054]]}, "run_times": ["melt and quench of 2 cells with the learned potential PET-MAD, 64 runs (162 atoms): 2,363 to 5,085 s each on 4 vCPUs (AMD EPYC, Intel Xeon).", "r²SCAN relaxation, 128 runs (162 atoms): 105 to 721 s each on 16 vCPUs (AMD EPYC, Intel Xeon).", "HSE06 single point, 4 runs (162 atoms): 420 to 1,134 s each on 16 vCPUs (AMD EPYC, Intel Xeon)."]}